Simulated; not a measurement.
{"reaction": "BCl2(NMe2) → BCl2 + NMe2", "what": "Loss of NMe2 from dichloro(dimethylamino)borane as a radical, in the gas", "ligands": {"NMe2": "dimethylamido"}, "about": "Each species is calculated as one uncharged molecule in vacuum, in its lowest form found, whatever its form in a real solid, liquid or vapour. Molecules are chosen to fill series, and some have never been made.", "series": ["Loss of NMe2 from MCl2(NMe2) as a radical, in the gas", "Loss of X from BCl2X as a radical, in the gas", "Loss of NMe2 from B(NMe2)Z2 as a radical, in the gas", "Loss of NMe2 from B(NMe2)ₙCl₃₋ₙ as a radical, in the gas"], "method": {"program": "The DFT code, in Gaussian basis sets, with all electrons and scalar relativity (X2C).", "structures": "Shapes, conformers and spins were searched with the learned potential OrbMol-v2. The lowest few of each spin were then relaxed in PBE0-D3(BJ), which also gave the harmonic vibrations. That used x2c-TZVPPall on C and H, and the energies' basis on other atoms.", "energies": "Single points on those structures, each with a search for lower electronic states, in x2c-TZVPPall (quadruple zeta from K on) with added diffuse functions, and with no counterpoise correction. Open shells are unrestricted, and so is a singlet where that lowers it. Each species has the spin that is lowest in ωB97M-V, which is the main method. ωB97M(2) is a double hybrid.", "CCSD(T)": "On restricted Hartree–Fock orbitals, in x2c-TZVPPall, plus MP2's change on going to x2c-QZVPPall with added diffuse functions. Hf to Hg instead have cc-pwCVTZ-PP and cc-pwCVQZ-PP, with core potentials. The valence is correlated, with any shells just under it, and the rest is frozen. It isn't extrapolated to a complete basis.", "thermal_terms": "An ideal gas at 1 bar, of rigid rotors with PBE0-D3(BJ)'s unscaled harmonic vibrations. The entropy of modes under about 100 cm⁻¹ is damped by Grimme's formula. Only one conformer counts, so entropies and free energies of floppy molecules are rough. All the methods share these terms, and the spin–orbit shift.", "charges_and_bond_orders": "Intrinsic charges and spin populations come from the DFT code's own form of intrinsic atomic orbitals, and bond orders are Wiberg–Mayer indices in similar orbitals.", "spin_orbit_coupling": "Only degenerate radicals' first-order lowering is counted, from their PBE0 orbitals, or for a free atom from the DFT code's built-in PBE atom."}, "check_against_measurements": "This reaction counts as unchecked, as the check had too few cases like it. On 36 measured main-group bond enthalpies (nearly all to H, halogens or alkyls, and none of them to Ga or In), ωB97M-V is off by a mean of 10 kJ/mol (3.1%), and passes the marks that were set beforehand.", "check_of_the_search": "Of 139 random reactions that were searched again, with 2.5 times the effort and other random starts, 0 of 263 species and 2 of 32 saddles came out over 4 kJ/mol lower. The largest fall in a barrier was 41 kJ/mol (13%). The reaction enthalpies moved by a mean of 0.1 kJ/mol (0.04%). That leaves out 1 whose repeat hadn't ended.", "products_less_reactants": {"enthalpy_at_298_K_kJ_per_mol": {"ωB97M-V": 528.7, "PBE0-D3(BJ)": 505.8, "r²SCAN-D4": 483.1, "ωB97M(2)": 531.5, "CCSD(T)": 524.2}, "agreement": "The 5 values agree on its sign. They span 48 kJ/mol, or 9% of ωB97M-V's.", "its_parts_kJ_per_mol": {"ωB97M-V electronic energy": 547.3, "spin–orbit shift": 0.0, "PBE0-D3(BJ) zero-point energy": -22.8, "heating to 298 K": 4.2}, "PBE0-D3(BJ)_entropy_at_298_K_J_per_mol_K": 196, "ωB97M-V_Gibbs_energy_at_1_bar_kJ_per_mol": {"298 K": 470, "500 K": 431, "700 K": 392}, "D3(BJ)_dispersion's_part_of_PBE0's_value_kJ_per_mol": 11.1}, "the_broken_bond_in_PBE0-D3(BJ)": {"ligand": "NMe2", "distances_Å": {"B–N": 1.387}, "bond_order": 1.31, "relaxed_force_constant_N_per_m": 671, "ligand's_intrinsic_charge_e": 0.02, "ligand's_Bader_charge_e": -0.67, "electronic_energy_to_part_the_unrelaxed_fragments_kJ_per_mol": 535, "their_relaxation_afterwards_kJ_per_mol": {"the rest": -10, "the ligand": -2}}, "ceilings_on_the_rate": {"method": "A rough ceiling, as no path was searched: the equilibrium constant, times the rate at which the two products would rejoin if every collision of hard spheres 5 Å across did so, and at most kT/h. A barrier to rejoining, a change of spin or the need to line up makes the real rate lower, perhaps by powers of ten. It's the forward rate alone, in the high-pressure limit, so a small molecule at a reactor's pressure can be far slower, and a surface far faster. The rates aren't checked against measurements, and an error of 10 kJ/mol changes one 8-fold at 300 °C. The methods share their entropies, whose error can be tenfold too, and isn't in the spread.", "200 °C": {"log10_of_the_rate_per_s": {"ωB97M-V": -38.3, "PBE0-D3(BJ)": -35.8, "r²SCAN-D4": -33.3, "ωB97M(2)": -38.6, "CCSD(T)": -37.8}, "spread_across_methods_in_powers_of_ten": 5.3, "in_ωB97M-V": {"set_by": "the products' parting", "ΔH_kJ_per_mol": 528, "log10_of_the_prefactor_of_exp(−ΔH/RT)_per_s": 20.0}}, "300 °C": {"log10_of_the_rate_per_s": {"ωB97M-V": -28.2, "PBE0-D3(BJ)": -26.1, "r²SCAN-D4": -24.0, "ωB97M(2)": -28.4, "CCSD(T)": -27.8}, "spread_across_methods_in_powers_of_ten": 4.4, "in_ωB97M-V": {"set_by": "the products' parting", "ΔH_kJ_per_mol": 527, "log10_of_the_prefactor_of_exp(−ΔH/RT)_per_s": 19.9}}, "400 °C": {"log10_of_the_rate_per_s": {"ωB97M-V": -21.1, "PBE0-D3(BJ)": -19.3, "r²SCAN-D4": -17.5, "ωB97M(2)": -21.3, "CCSD(T)": -20.7}, "spread_across_methods_in_powers_of_ten": 3.8, "in_ωB97M-V": {"set_by": "the products' parting", "ΔH_kJ_per_mol": 527, "log10_of_the_prefactor_of_exp(−ΔH/RT)_per_s": 19.8}}}, "species": [{"species": "BCl2(NMe2)", "name": "dichloro(dimethylamino)borane", "formula": "C2H6BCl2N", "spin": "singlet", "starts_relaxed": {"by the learned potential": 24, "by DFT, until clearly higher": 1}, "in_PBE0-D3(BJ)": {"bonds_to_the_centre": [{"ligand": "Cl", "count": 2, "distances_Å": {"B–Cl": 1.769}, "bond_order": 1.11, "relaxed_force_constant_N_per_m": 323, "ligand's_intrinsic_charge_e": -0.12}, {"ligand": "NMe2", "count": 1, "distances_Å": {"B–N": 1.387}, "bond_order": 1.31, "relaxed_force_constant_N_per_m": 671, "ligand's_intrinsic_charge_e": 0.02}], "angles_degrees": {"Cl–B–Cl": [117], "Cl–B–N": [122]}, "centre's_charge_e": {"intrinsic": 0.22, "Bader": 2.11}, "dipole_moment_D": 3.11, "highest_filled_level_eV": -7.56, "orbital_gap_eV": 7.26, "zero_point_energy_kJ_per_mol": 237.5, "entropy_at_298_K_J_per_mol_K": 354, "strongest_harmonic_infrared_bands_[cm⁻¹,km/mol]": [[955, 250], [1162, 137], [1450, 81], [1567, 191], [3033, 110]], "atoms_Å": "B 0.000 0.000 0.000; Cl 0.663 0.367 -1.598; Cl -1.709 -0.450 0.061; C 0.285 -0.229 2.474; N 0.780 0.062 1.146; C 2.181 0.426 1.147; H -0.766 -0.499 2.442; H 0.407 0.644 3.122; H 0.849 -1.057 2.914; H 2.525 0.637 0.139; H 2.340 1.312 1.769; H 2.782 -0.389 1.562"}}, {"species": "BCl2", "name": "boron dichloride", "formula": "BCl2", "spin": "doublet", "⟨S²⟩_in_ωB97M-V": 0.752, "starts_relaxed": {"by the learned potential": 8, "by DFT, until clearly higher": 3}, "in_PBE0-D3(BJ)": {"bonds_to_the_centre": [{"ligand": "Cl", "count": 2, "distances_Å": {"B–Cl": 1.719}, "bond_order": 1.35, "relaxed_force_constant_N_per_m": 373, "ligand's_intrinsic_charge_e": -0.01}], "angles_degrees": {"Cl–B–Cl": [125]}, "centre's_charge_e": {"intrinsic": 0.02, "Bader": 1.42}, "centre's_intrinsic_spin_population": 0.88, "dipole_moment_D": 0.28, "highest_filled_level_eV": -6.45, "orbital_gap_eV": 4.4, "zero_point_energy_kJ_per_mol": 11.9, "entropy_at_298_K_J_per_mol_K": 270, "strongest_harmonic_infrared_bands_[cm⁻¹,km/mol]": [[282, 1], [703, 19], [1008, 388]], "atoms_Å": "B 0.000 0.000 0.000; Cl -1.614 -0.338 0.486; Cl 0.955 -0.980 -1.041"}}, {"species": "NMe2", "name": "dimethylaminyl radical", "formula": "C2H6N", "smiles": "C[N]C", "spin": "doublet", "⟨S²⟩_in_ωB97M-V": 0.754}], "run_times": ["search over shapes, conformers and spins, with the learned potential OrbMol-v2, 3 runs (3 to 12 atoms): 9 to 54 s each on 4 vCPUs (AMD EPYC, Intel Xeon).", "PBE0-D3(BJ) relaxations and vibrations, in the DFT code, 3 runs (3 to 12 atoms): 16 to 135 s each on 4 vCPUs (AMD EPYC, Intel Xeon).", "single points in four functionals, with PBE0's charges and bond orders, in the DFT code, 3 runs (3 to 12 atoms): 13 to 85 s each on 4 vCPUs (AMD EPYC).", "CCSD(T) in a triple-zeta basis, and MP2 in a quadruple-zeta one, in the DFT code (12 atoms): 54 s on 16 vCPUs (AMD EPYC).", "CCSD(T) in a triple-zeta basis, and MP2 in a quadruple-zeta one, in the DFT code (3 atoms): 8 s on 4 vCPUs (AMD EPYC).", "CCSD(T) in a triple-zeta basis, and MP2 in a quadruple-zeta one, in the DFT code (9 atoms): 28 s on 8 vCPUs (AMD EPYC).", "PBE0-D3(BJ) single points of the two unrelaxed fragments, in the DFT code (3 atoms): 6 s on 4 vCPUs (AMD EPYC)."]}